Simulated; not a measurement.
{"material": "amorphous In₇₅Zn₂₅ oxide", "nominal_atomic_percent": {"In": 31.58, "O": 57.89, "Zn": 10.53}, "how_its_cells_were_made": "The learned potential PET-MAD-S 1.6 cooled 6 melts of about 101 atoms (starting temperature 3200 to 3600 K) at 70 to 78 K/ps, with its pressure corrected to DFT's, to 45% of their starting temperature, and then to 300 K in a few ps. VASP, in r²SCAN+rVV10 without spin, then relaxed each glass's atoms and volume at 0 K. Springs kept the hot anions from pairing. So fast a quench leaves more disorder than a real glass has, and the composition may really crystallise or unmix.", "cell": "Number 3 of 6. One cell's values scatter about the glass's.", "atoms_in_the_cell": {"In": 32, "O": 59, "Zn": 11}, "structure": {"method": "A learned potential's quench, last relaxed in r²SCAN+rVV10 by our DFT code.", "cubic_cell_side_angstrom": 11.008, "positions_angstrom": {"In": [[2.55, 3.37, 9.33], [8.82, 4.43, 1.98], [7.39, 1.7, 2.92], [4.32, 9.91, 6.73], [5.32, 6.84, 6.13], [0.76, 5.32, 2.86], [5.18, 1.98, 5.85], [1.07, 2.42, 1.25], [1.23, 8.45, 1.66], [3.79, 2.75, 3.03], [7.92, 4.81, 5.53], [6.06, 4.08, 0.41], [6.67, 7.12, 9.32], [4.74, 0.96, 9.24], [10.28, 2.78, 4.4], [9.93, 10.78, 5.41], [10.01, 9.06, 9.6], [10.23, 7.8, 4.26], [7.41, 10.22, 7.73], [8.68, 7.25, 1.29], [2.02, 1.74, 6.61], [7.23, 8.55, 4.47], [9.64, 10.54, 1.84], [10.93, 4.96, 6.86], [3.07, 5.57, 0.57], [5.55, 4.08, 8.37], [2.7, 4.81, 5.74], [10.69, 1.58, 9.57], [5.48, 6.12, 2.92], [2.95, 6.76, 8.28], [1.81, 10.75, 4.04], [7.79, 1.35, 10.46]], "O": [[8.63, 8.72, 2.9], [3.94, 6.05, 4.54], [1.16, 7.2, 3.71], [5.45, 8.27, 3.6], [4.22, 5.35, 7.26], [4.75, 10.15, 0.72], [10.18, 8.69, 0.6], [8.33, 8.44, 8.51], [6.1, 2.48, 9.83], [3.19, 0.27, 5.62], [0.81, 4.37, 4.8], [6.16, 8.86, 6.4], [3.68, 10.2, 8.72], [4.21, 7.01, 1.45], [7.69, 2.83, 1.1], [8.91, 8.91, 5.63], [5.08, 4.12, 2.24], [3.98, 2.48, 7.88], [1.58, 3.64, 7.38], [6.65, 3.35, 6.65], [1.18, 6.45, 1.03], [6.89, 5.07, 9.73], [3.38, 8.1, 6.4], [0.69, 3.32, 10.35], [1.5, 6.38, 6.77], [9.77, 6.18, 2.86], [5.7, 0.47, 7.14], [0.54, 1.24, 5.13], [7.23, 8.08, 0.05], [0.57, 9.45, 5.44], [2.84, 9.2, 3.07], [4.61, 7.54, 9.28], [6.8, 6.31, 4.64], [9.51, 3.49, 6.28], [2.33, 4.04, 1.95], [0.24, 9.88, 2.88], [3.45, 2.96, 5.1], [7.13, 5.71, 1.64], [9.27, 11.0, 9.47], [2.17, 9.57, 0.07], [1.11, 0.84, 8.29], [9.59, 6.24, 5.72], [8.57, 0.57, 6.71], [10.66, 3.44, 2.42], [4.26, 4.39, 10.27], [2.45, 1.19, 2.47], [8.92, 2.71, 9.17], [2.02, 5.57, 9.66], [3.11, 1.6, 10.54], [6.98, 6.23, 7.36], [8.23, 3.51, 3.85], [0.8, 8.67, 8.63], [9.19, 0.84, 3.67], [7.7, 0.17, 1.29], [5.54, 1.59, 3.8], [9.99, 5.81, 8.54], [6.53, 10.77, 9.6], [10.77, 0.93, 0.62], [9.48, 5.45, 0.2]], "Zn": [[1.12, 8.29, 6.76], [4.5, 8.89, 2.12], [3.97, 8.97, 10.34], [8.79, 4.64, 9.54], [2.92, 7.73, 4.37], [8.83, 7.13, 7.22], [8.32, 2.35, 7.33], [0.2, 5.59, 10.33], [6.64, 9.83, 0.35], [1.79, 10.29, 9.21], [3.04, 0.17, 0.86]]}}, "density": {"method": "The volume that VASP's r²SCAN+rVV10 gave after the learned potential's quench.", "known_error": "It was 4% from the measured density (root mean square) in 45 oxide glasses and dense films.", "g_per_cm3": 6.64}, "thermal_conductivity": {"method": "Calculated by the harmonic theory of Allen and Feldman, in r²SCAN+rVV10 without spin, by our plane-wave PAW DFT code. That relaxed the cell's atoms again at its volume, to 0.003 eV/Å, and found its force constants by perturbation theory, at 500 eV and Γ. They were interpolated to 4×4×4 wavevectors, with the long-ranged forces of the Born charges. A mode's diffusivity sums its couplings to the others by the heat flux, and we gave that sum's delta function a Gaussian's standard deviation of 0.94 meV, which is four spacings of the lower half of the modes. The modes have Bose–Einstein statistics, and the structure is frozen at every temperature. Anharmonicity, the long free paths of sound waves, any electrons' heat and a film's interfaces are left out.", "known_error": "It usually reads low, and it failed its check on films. For about 55 bulk oxide glasses at room temperature, it gave a median 0.8 of the measured value, and 0.65 to 1.1 for eight in ten. About a quarter of those were measured as diffusivities, which we multiplied by our own heat capacities. For 19 oxide and nitride films the median was 0.8 too, but that range was 0.5 to 1.6, and it predicted the changes between one laboratory's films no better than assuming none. In–Zn and In–Ga–Zn oxides read 0.45 to 0.75, and no oxide of Hf or Zr could be checked. Other temperatures are nearly unchecked, and the cold values can be much lower still, as Si₃N₄'s was at 100 K.", "at_300_k_w_per_m_k": 0.833, "along_x_y_and_z_at_300_k_w_per_m_k": [0.849, 0.831, 0.819], "by_temperature_w_per_m_k": {"100 K": 0.481, "150 K": 0.626, "200 K": 0.724, "250 K": 0.789, "300 K": 0.833, "400 K": 0.886, "500 K": 0.914, "600 K": 0.93}}, "dielectric_response": {"method": "Perturbation theory in r²SCAN+rVV10 by our DFT code, on a shifted 2×2×2 mesh, with the ions' part from the harmonic modes at Γ. One soft mode can dominate that part in a cell.", "known_error": "These weren't themselves checked against measurements. In 356 oxide cells both constants were a median 2% above those of a method in VASP, whose static constant erred by about 25% against measured oxides. That one was 1.6 to 1.8 times too high for five of nine films with much La or Zr, and only 0.4 to 0.6 of the four highest measured constants, those of Nb₂O₅, SrTa₂O₆, LaLuO₃ and a bismuth borate.", "electronic_dielectric_constant": 4.53, "static_dielectric_constant": 15.5, "mean_born_charges_e": {"In": 3.24, "O": -2.16, "Zn": 2.12}}, "run_times": ["r²SCAN+rVV10 relaxation, perturbation theory with a field and Allen–Feldman sums in our DFT code (102 atoms): 882 s on 16 vCPUs (AMD EPYC)."]}